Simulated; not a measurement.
{"material": "amorphous Al₂O₃", "defect": "Yb in place of Al", "method": "These results are calculated by density functional theory, in the hybrid HSE06 unless a key names another functional. The film is modelled by 6 periodic cells, with no surface, which were chosen from 8 for a low energy and a wide gap. First the learned potential PET-MAD-S 1.6 quenched them from the melt at about 60 K/ps, with springs to keep hot anions from pairing. r²SCAN then aged each by keeping whichever of over 100 local disturbances lowered it, and r²SCAN+rVV10 relaxed it to zero stress. Plain r²SCAN then relaxed its atoms once more. Each site is a random Al atom of a cell. The film only relaxes about the defect, and isn't melted or annealed with it, so an impurity that was there during growth may be bonded otherwise. Our plane-wave PAW DFT code relaxed each charge at fixed volume and spin, first in r²SCAN (500 eV) from distorted starts and from the neighbouring charges' structures, and then in HSE06 (450 eV) from the best of those, at the k-point (¼, ¼, ¼), with Γ too for the band edges. Spin–orbit coupling and zero-point motion are left out. Charged cells have Kumagai and Oba's correction, and vertical levels that of Gake et al., both in our own code, with the film's dielectric constants from perturbation theory in r²SCAN, at Γ in one to three of its cells.", "known_error": "In our tests, mostly on vacancies, H and main-group guests in oxides and nitrides, a site's thermodynamic level in HSE06 moved by 0.05 eV in VASP at the same structures (root mean square), by 0.2 in a cell four times as large, and by 0.2 with 60% more starts, which moved a mean of six sites by 0.1. Most hardly moved, and a few by 1 eV or more. Those starts moved HSE06's vertical levels by 0.4 eV, and formation energies in both HSE06 and r²SCAN by 0.2, apart from two sites in Si₃N₄. Where we compared them, HSE06's gaps of such cells lay from about 1.5 eV under measured ones (SiO₂ and AlN) to about 1 over (Nb₂O₅), so whether a level near an edge is in a real film's gap isn't settled.", "check_against_measurements": "In HSE06, eleven vertical levels in amorphous oxides were 0.9 eV from measured absorption, photoemission and detrapping energies (root mean square), which misses our bar of 0.6, though an absorption also has the attraction that these leave out. The error in a change was 1.2 eV, against 2.1 for predicting none. HSE06's thermodynamic levels in two silicate glasses failed against redox potentials in melts: under 80% of pairs were in order, and changes were worse than predicting none. A melt compensates each charge and these cells don't, and the errors follow the defect's charge, by about 1 eV for each unit.", "warnings": ["Where a relaxed state has an unpaired hole on the film's anions, its spin was only tried parallel to the 4f shell's."], "definitions": "A level is the Fermi level at which two relaxed charges are equal in energy, whatever barrier lies between them. A vertical level keeps the atoms of its first charge, and has no attraction between electron and hole. Each method's edges are its own highest filled and lowest empty levels of the same cell with nothing added. They can be tail states, and they and the film's own traps can lie on the miscoordinated atoms that a fast quench leaves. U is the level at which a charge gains an electron less that at which it loses one. It is given only at sites where every carrier is on or beside the defect, and the spin on the Yb changes in both steps with no bond between anions made or broken, so its mean needn't be the difference of the mean levels. A carrier counts as spread if under about half of it lies in a sphere of 15 atoms' volume. So small a cell can't hold a shallow, hydrogen-like state. A state with no unpaired electron is spin-restricted. Each method has its own state of each charge, which is the lowest that it found, except that one with a spread carrier has to be 0.7 eV lower to count, and one with a carrier trapped elsewhere 0.5 eV. Charges that weren't tried can be lower, as the film itself can trap further carriers. A bond is any contact within 0.45 Å of the covalent radii's sum that no third atom bridges at over 80°. Formation energies have the Fermi level at the method's own valence edge, and exchange atoms with fcc Yb and fcc Al. They leave out what the glass itself gained, where undoing the defect shows a gain. If the Yb held all the change, its formal valence would be the charge plus 3. An atom's spin or share is that in its Voronoi cell.", "charges_tried": ["+1", "0", "−1"], "site": "1 of 6", "place_angstrom": [3.53, 3.02, 10.41], "bonds_of_the_Al_that_was_there_in_r2scan": "O at 1.81, O at 1.82, O at 1.83, O at 1.88, O at 1.89 Å", "the_host_cells_atoms_by_number_of_bonds_in_r2scan": {"Al": {"4": 16, "5": 25, "6": 3}, "O": {"3": 57, "4": 9}}, "structure_before_relaxing_made_from_the_r2scan_host": {"lattice_angstrom": [[10.449, 0.259, -0.019], [0.262, 10.756, 0.165], [-0.018, 0.166, 10.526]], "positions_angstrom": {"Al1": [6.58, 10.98, 6.12], "Al2": [1.52, 3.31, 2.31], "Al3": [10.37, 10.93, 10.51], "Al4": [8.77, 9.14, 6.63], "Al5": [0.96, 8.06, 4.69], "Al6": [7.98, 6.15, 5.68], "Al7": [7.41, 5.79, 0.95], "Al8": [1.61, 1.05, 4.25], "Al9": [8.69, 9.91, 3.99], "Al10": [6.87, 8.11, 9.58], "Al11": [3.22, 6.97, 6.41], "Al12": [0.59, 3.12, 9.96], "Al13": [7.49, 10.69, 8.89], "Al14": [1.97, 8.17, 0.34], "Al15": [7.81, 3.78, 6.49], "Al16": [9.69, 1.61, 2.25], "Al17": [3.84, 7.44, 8.91], "Al18": [6.01, 8.2, 6.85], "Al19": [8.77, 5.45, 8.91], "Al20": [4.64, 2.1, 4.0], "Al21": [2.36, 0.94, 8.54], "Al22": [9.95, 7.95, 9.27], "Al23": [9.3, 7.01, 3.03], "Al24": [0.28, 5.63, 0.72], "Al25": [6.92, 1.86, 1.5], "Al26": [8.29, 2.46, 8.82], "Al27": [2.07, 0.73, 1.0], "Al28": [0.48, 2.52, 6.94], "Al29": [1.43, 8.69, 7.69], "Al30": [2.34, 6.33, 3.1], "Al31": [4.79, 7.46, 1.51], "Al32": [3.37, 9.71, 3.6], "Al33": [5.03, 2.28, 7.23], "Al34": [3.55, 10.23, 6.75], "Al35": [7.92, 4.07, 3.42], "Al36": [2.69, 4.0, 5.0], "Al37": [4.94, 5.2, 5.42], "Al38": [5.03, 4.35, 2.28], "Al39": [3.0, 4.25, 7.91], "Al40": [9.11, 1.53, 5.36], "Al41": [6.05, 3.78, 9.64], "Al42": [5.94, 10.16, 3.1], "Al43": [8.3, 9.64, 1.15], "O44": [1.94, 4.58, 3.37], "O45": [7.37, 9.26, 7.85], "O46": [2.87, 2.28, 4.47], "O47": [5.61, 1.81, 5.51], "O48": [8.24, 3.07, 4.85], "O49": [7.26, 5.09, 9.97], "O50": [0.45, 1.38, 5.6], "O51": [5.01, 6.96, 5.99], "O52": [10.07, 8.86, 7.75], "O53": [2.48, 8.13, 3.67], "O54": [6.75, 4.95, 2.36], "O55": [8.8, 0.74, 9.12], "O56": [8.7, 5.3, 7.07], "O57": [3.09, 5.77, 5.11], "O58": [8.58, 5.74, 4.06], "O59": [0.42, 1.44, 0.49], "O60": [3.13, 1.2, 10.1], "O61": [4.38, 0.35, 3.52], "O62": [6.9, 3.4, 7.97], "O63": [2.2, 10.81, 2.81], "O64": [1.96, 10.34, 7.85], "O65": [0.55, 2.14, 3.14], "O66": [9.4, 3.76, 9.33], "O67": [7.03, 10.84, 1.94], "O68": [7.63, 7.79, 6.01], "O69": [8.44, 10.92, 6.26], "O70": [6.68, 4.94, 5.61], "O71": [0.93, 1.95, 8.52], "O72": [2.21, 3.86, 9.5], "O73": [0.57, 3.97, 1.0], "O74": [9.1, 6.2, 1.45], "O75": [1.55, 7.63, 6.25], "O76": [3.39, 8.48, 7.52], "O77": [3.28, 6.01, 8.01], "O78": [5.64, 2.51, 2.51], "O79": [9.16, 0.23, 1.28], "O80": [1.66, 3.81, 6.61], "O81": [7.11, 9.7, 10.31], "O82": [8.29, 7.22, 9.16], "O83": [4.59, 4.06, 4.02], "O84": [6.38, 7.2, 0.72], "O85": [4.09, 6.06, 2.31], "O86": [1.51, 6.75, 1.33], "O87": [4.86, 3.98, 0.5], "O88": [5.26, 9.76, 6.36], "O89": [4.51, 3.19, 8.81], "O90": [9.11, 2.58, 7.05], "O91": [0.46, 6.75, 3.66], "O92": [5.56, 7.6, 8.55], "O93": [9.7, 9.16, 10.57], "O94": [8.35, 2.8, 2.16], "O95": [4.81, 8.87, 2.59], "O96": [3.57, 1.15, 7.28], "O97": [8.56, 8.64, 2.68], "O98": [4.19, 3.9, 6.51], "O99": [6.98, 2.36, 10.28], "O100": [3.71, 7.99, 10.61], "O101": [1.62, 10.07, 10.91], "O102": [6.21, 0.95, 7.76], "O103": [2.65, 10.26, 5.2], "O104": [9.19, 0.72, 3.74], "O105": [2.79, 2.45, 1.48], "O106": [7.01, 10.05, 4.48], "O107": [9.82, 9.03, 5.05], "O108": [10.35, 6.18, 9.54], "O109": [1.44, 7.9, 9.27], "Yb110": [3.53, 3.02, 10.41]}}, "gap_in_hse06_ev": 5.67, "gap_in_r2scan_ev": 4.57, "levels": [{"charges": "+1/0", "above_valence_edge_in_hse06_ev": 0.91, "below_conduction_edge_in_hse06_ev": 4.76, "above_valence_edge_in_r2scan_ev": 0.12, "notes_on_hse06": ["Here the spin changes on the atoms beside the Yb, and hardly on the Yb itself."]}, {"charges": "0/−1", "above_valence_edge_in_hse06_ev": 5.26, "below_conduction_edge_in_hse06_ev": 0.41, "above_valence_edge_in_r2scan_ev": 3.94}], "vertical_levels": [{"from_charge": "+1", "to_charge": "0", "above_valence_edge_in_hse06_ev": 3.22, "below_conduction_edge_in_hse06_ev": 2.45}, {"from_charge": "0", "to_charge": "−1", "above_valence_edge_in_hse06_ev": 6.42, "below_conduction_edge_in_hse06_ev": -0.74, "notes_on_hse06": ["Here it lies within the conduction band."]}, {"from_charge": "−1", "to_charge": "0", "above_valence_edge_in_hse06_ev": 3.97, "below_conduction_edge_in_hse06_ev": 1.7}], "states_in_hse06": [{"charge": "+1", "unpaired_electrons": 2, "carriers": "on or beside the defect", "lowest_of_the_charges_tried_at_fermi_levels": "below 0.91 eV", "formation_energy_in_r2scan_ev": 0.66, "correction_included_in_hse06_ev": 0.48, "bonds_of_the_added_Yb": "O at 2.07, O at 2.15, O at 2.19, O at 2.26, O at 2.31, O at 2.52, O at 2.97 Å", "atoms_with_most_spin": [{"atom": "Yb110", "spin": 0.98}, {"atom": "O72", "spin": 0.74, "from_the_added_atom_angstrom": 3.0, "bonds": "Al at 1.83, Al at 1.86, Yb at 2.97 Å"}, {"atom": "O71", "spin": 0.25, "from_the_added_atom_angstrom": 4.0, "bonds": "Al at 1.76, Al at 1.78, Al at 1.91 Å"}], "other_minima": [{"uncorrected_energy_over_this_in_hse06_ev": 0.66, "unpaired_electrons": 2, "carriers": "some trapped elsewhere in the film"}, {"uncorrected_energy_over_this_in_hse06_ev": 0.81, "unpaired_electrons": 2}], "unpaired_electrons_tried_in_either_method": [2], "starts": {"HSE06": 4, "r²SCAN": 8}, "largest_force_ev_per_angstrom": 0.046, "relaxed_positions_of_atoms_that_moved_over_0.15_angstrom": {"Al27": [1.92, 0.58, 1.03], "Al38": [5.07, 4.52, 2.23], "Al41": [6.1, 3.98, 9.54], "O60": [3.06, 0.75, 10.15], "O63": [2.08, 10.74, 2.87], "O71": [1.06, 2.03, 8.54], "O72": [2.08, 3.74, 9.34], "O78": [5.47, 2.47, 2.25], "O79": [8.96, 0.31, 1.26], "O87": [4.99, 4.3, 0.43], "O93": [9.53, 9.17, 10.56], "O99": [6.76, 2.4, 10.29], "O101": [1.42, 9.95, 11.04], "O105": [2.67, 2.23, 1.52], "Yb110": [4.3, 2.39, 10.79]}}, {"charge": "0", "unpaired_electrons": 1, "carriers": "on or beside the defect", "lowest_of_the_charges_tried_at_fermi_levels": "above 0.91 eV and below 5.26 eV", "formation_energy_in_r2scan_ev": 0.77, "bonds_of_the_added_Yb": "O at 2.06, O at 2.17, O at 2.18, O at 2.20, O at 2.24, O at 2.49, O at 2.97 Å", "atoms_with_most_spin": [{"atom": "Yb110", "spin": 0.97}], "unpaired_electrons_tried_in_either_method": [1], "starts": {"HSE06": 1, "r²SCAN": 10}, "largest_force_ev_per_angstrom": 0.035, "relaxed_positions_of_atoms_that_moved_over_0.15_angstrom": {"Al27": [1.92, 0.59, 1.06], "Al38": [5.11, 4.52, 2.23], "Al41": [6.18, 3.98, 9.53], "O49": [7.45, 5.13, 9.97], "O60": [3.06, 0.81, 10.18], "O62": [7.07, 3.53, 7.99], "O63": [2.04, 10.72, 2.89], "O72": [2.29, 3.7, 9.5], "O78": [5.38, 2.53, 2.18], "O83": [4.73, 4.06, 3.94], "O87": [5.1, 4.41, 0.4], "O89": [4.67, 3.32, 8.65], "O93": [9.55, 9.17, 10.55], "O101": [1.45, 9.96, 11.03], "O105": [2.61, 2.22, 1.64], "Yb110": [3.95, 2.73, 10.65]}}, {"charge": "−1", "unpaired_electrons": 0, "carriers": "on or beside the defect", "lowest_of_the_charges_tried_at_fermi_levels": "above 5.26 eV", "formation_energy_in_r2scan_ev": 4.71, "correction_included_in_hse06_ev": 0.0, "bonds_of_the_added_Yb": "O at 2.15, O at 2.25, O at 2.30, O at 2.35, O at 2.49, O at 2.52, O at 2.85 Å", "unpaired_electrons_tried_in_either_method": [0], "starts": {"HSE06": 1, "r²SCAN": 10}, "largest_force_ev_per_angstrom": 0.039, "relaxed_positions_of_atoms_that_moved_over_0.15_angstrom": {"Al27": [1.94, 0.57, 1.07], "Al38": [5.12, 4.49, 2.22], "Al41": [6.18, 3.97, 9.55], "O49": [7.5, 5.12, 9.96], "O60": [3.02, 0.66, 10.18], "O62": [7.12, 3.52, 8.01], "O63": [2.03, 10.7, 2.91], "O66": [9.56, 3.76, 9.28], "O71": [0.91, 1.81, 8.56], "O72": [2.27, 3.71, 9.46], "O78": [5.49, 2.53, 2.27], "O79": [9.0, 0.27, 1.27], "O87": [5.22, 4.46, 0.43], "O89": [4.71, 3.37, 8.61], "O93": [9.52, 9.17, 10.54], "O101": [1.4, 9.91, 11.1], "O105": [2.62, 2.16, 1.66], "Yb110": [4.12, 2.56, 10.68]}}]}